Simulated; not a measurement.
{"formula": "AuCr4Se8", "space_group": "F-43m", "property": "relaxed structure and formation energy", "method": {"name": "r²SCAN", "program": "dft", "known_error": "On magnetic metals in our tests, it missed measured formation enthalpies by 0.08 eV per atom and volumes by 2% on average. Its competing phases and elements may have used any of our builds. Put on one zero, their energies agreed within 0.13 meV per atom in nine of ten, but about one magnetic run in fifty ended in another state."}, "notes": ["A learned potential took the relaxation's first steps, and DFT finished it. No distortion of lower symmetry was looked for, except any that an order of spins or orbitals brings, so the crystal may be unstable against one.", "The values with spin–orbit coupling rest on a further run, with no atom moved and the spins started along c. All the others leave it out.", "The hull is built from a list of measured and predicted phases of these elements, in the same method. Most of those were relaxed by a learned potential and then loosely by DFT, which in a few left the potential's cell as it was.", "In our tests the cohesive energies of 22 transition metals missed by 0.4 eV per atom on average, and a compound carries its elements' errors in proportion.", "The states at the Fermi level are averaged over about 0.1 eV.", "A label such as Se1 counts that element's sites, in the structure's order.", "The formation energy is relative to fcc Au, antiferromagnetic bcc Cr and trigonal Se.", "Our list of phases has no other structure of this formula, so none was compared.", "Without a U, r²SCAN can turn an insulating sulfide or selenide with moments into a metal, as r²SCAN did GaV₄S₈ in our tests, though most such metals had no gap in HSE06 either.", "r²SCAN can give a metal moments that are too large, or that the real one lacks, and can choose the wrong order."], "values": {"formation_energy_eV_per_atom": -0.621, "energy_above_hull_meV_per_atom": 46, "cohesive_energy_eV_per_atom": 3.51, "band_gap_eV": 0.0, "states_at_fermi_level_per_eV_per_atom": 0.46, "unenhanced_sommerfeld_coefficient_mJ_per_K2_per_mol_of_atoms": 1.08, "density_g_per_cm3": 6.07, "volume_Å3_per_atom": 21.81, "magnetic_order": "ferromagnetic", "kind_of_order_is_decided_in_this_method": true, "net_moment_μB_per_formula_unit": 10.37, "formation_energy_with_spin_orbit_eV_per_atom": -0.622, "band_gap_with_spin_orbit_eV": 0.0, "states_at_fermi_level_with_spin_orbit_per_eV_per_atom": 0.45, "dimensions_of_bonding": 3, "is_polar": false, "nearest_neighbours_Å": {"Cr–Se": 2.48, "Au–Se": 2.5}, "neighbours": {"Au": "4 Se at 2.50 Å [AuSe₄ tetrahedron]", "Cr": "6 Se (3 at 2.48 and 3 at 2.56 Å) [CrSe₆ octahedron, angles 80 to 94°]", "Se1": "1 Au at 2.50 Å and 3 Cr at 2.56 Å", "Se2": "3 Cr at 2.48 Å"}, "shortest_distances_of_other_pairs_Å": {"Cr–Cr": 3.49}, "lowest_mixture_of_other_formulas": [{"formula": "Cr2Se3", "space_group": "R-3", "share_of_atoms": 0.641, "formation_energy_eV_per_atom": -0.834, "structure_is_from": "the Materials Project"}, {"formula": "AuCrSe4", "space_group": "P2/m", "share_of_atoms": 0.308, "formation_energy_eV_per_atom": -0.409, "structure_is_by_analogy": true}, {"formula": "AuSe", "space_group": "C2/m", "share_of_atoms": 0.051, "formation_energy_eV_per_atom": -0.132, "structure_is_from": "the Materials Project"}], "energy_above_that_mixture_meV_per_atom": 46}, "structure": {"cell": {"a": 10.429}, "sites": [["Au", "4a", 0, 0, 0], ["Cr", "16e", 0.3817, 0.3817, 0.3817], ["Se", "16e", 0.1383, 0.1383, 0.1383], ["Se", "16e", 0.6198, 0.6198, 0.6198]], "relaxed_in": "r²SCAN", "before_relaxation": {"source": "a guess, made by putting other elements into a known structure and scaling its cell", "space_group": "F-43m", "cell": {"a": 10.199}, "sites": [["Au", "4a", 0, 0, 0], ["Cr", "16e", 0.3826, 0.3826, 0.3826], ["Se", "16e", 0.1398, 0.1398, 0.1398], ["Se", "16e", 0.621, 0.621, 0.621]]}}, "notes_on_the_results": {"notes": ["Through its 4 Se, Au shares corners with 12 Cr. Through its 6 Se, Cr shares edges with 6 Cr, and corners with 3 Au."]}, "run_times": {"relaxation_and_ground_state": ["The learned potential PET-OMat, first guess at the structure, which DFT may not use (13 atoms): 9 s on 4 vCPUs (AMD EPYC).", "r²SCAN single point, 4 runs (13 atoms): from 10 s (4×4×4 k-mesh, spin-polarised) to 24 s (7×7×7 k-mesh, spin-polarised) on 4 vCPUs (AMD EPYC), summing to 61 s.", "r²SCAN single point, 6 runs (spin-polarised): from 18 s (13 atoms, 6×6×6 k-mesh, light settings) to 37 s (26 atoms, 196 k-points) on 16 vCPUs (AMD EPYC), summing to 2.6 min.", "r²SCAN relaxation, 2 runs (spin-polarised): 15 s (13 atoms, 5×5×5 k-mesh, 5 steps) and 37 s (26 atoms, 64 k-points, 6 steps) on 16 vCPUs (AMD EPYC).", "r²SCAN single point with band energies (13 atoms, 7×7×7 k-mesh, bands at 47 k-points, spin-polarised): 23 s on 16 vCPUs (AMD EPYC).", "r²SCAN single point with density of states (13 atoms, 4×4×4 k-mesh, 8×8×8 k-mesh for the density of states, spin-polarised): 10 s on 16 vCPUs (AMD EPYC).", "r²SCAN+SOC single point with density of states (13 atoms, 4×4×4 k-mesh, 8×8×8 k-mesh for the density of states): 51 s on 16 vCPUs (Intel Xeon).", "Together these used 83 vCPU-minutes."]}}